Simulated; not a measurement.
{"formula": "ScZn2Al", "space_group": "Ama2", "property": "orbital make-up of the electronic states", "method": {"name": "r²SCAN, with Löwdin's projections of the states", "program": "our DFT code", "known_error": "In our tests on 61 crystals, our DFT code and VASP agreed within 0.05 eV on a centre and 1 point on a share nine times in ten, but another choice of orbitals often changes a share by 10 to 60% of itself, and typically moves a centre by 0.1 eV, or by 0.3 for an early metal's d and 0.7 for a metal's p."}, "notes": ["Our DFT code projects the states on free atoms' orbitals, made orthogonal by Löwdin's method, and our own script averages over energy, so counts and shares are approximate.", "A shell's centre is the mean energy of the middle 80% of its filled states, over all its element's atoms, and its marks are the means around their 10% and 90% points. Its count includes its share of the bonds, so a formally empty shell has one too.", "In our tests against measurement (in arXiv:1505.05245 and arXiv:2007.11150), r²SCAN put the d states of Zn and Cd 1.6 to 3.2 eV too high.", "Energies are from the Fermi level, and states are counted down to −17 eV. A shell may have gaps between its marks, so its centre is a mean and needn't be a level. Weight in a distant band can pull a mark far out, and the centre too.", "Densities of states are of both spins, and are converged to about 5%, except beside narrow peaks and in dips. Those at the Fermi level are averaged over about 0.1 eV, so beside a steep edge they take in its tail.", "The rest of the states lies in shells that aren't named, such as most elements' outer s, or in no orbital, as between the atoms. Most metals' empty p shells aren't projected on, so their neighbours' counts and shares take in part of that weight.", "The d shell of Sc is wide enough to take in part of the neighbours' states, so its weight in the filled states and at the Fermi level can be too high."], "structure": {"cell": {"a": 4.448, "b": 10.031, "c": 5.874}, "sites": [["Sc", "4b", 0.25, 0.1623, 0], ["Zn", "4b", 0.25, 0.166, 0.4968], ["Zn", "4b", 0.25, 0.4188, 0.7636], ["Al", "4b", 0.25, 0.4175, 0.2318]], "relaxed_in": "r²SCAN", "starting_structure": "a calculated one from the Open Quantum Materials Database"}, "values": {"filled_shells": {"Sc 3d": {"electrons_per_atom": 2.4, "centre_eV": -1.73, "lower_mark_eV": -5.3, "upper_mark_eV": -0.3}, "Zn 3d": {"electrons_per_atom": 9.9, "centre_eV": -7.52, "lower_mark_eV": -7.9, "upper_mark_eV": -7.1}, "Al 3p": {"electrons_per_atom": 2.8, "centre_eV": -3.39, "lower_mark_eV": -7.4, "upper_mark_eV": -0.8}}, "states_at_the_fermi_level_per_eV_per_atom": 0.4, "mean_states_per_eV_per_atom_in_ranges_from_the_fermi_level": {"−1.5 to 0 eV": 0.45, "−0.3 to 0 eV": 0.46, "0 to 0.3 eV": 0.36, "0 to 1.5 eV": 0.4}, "shares_at_the_fermi_level_percent": {"Sc 3d": 53, "Al 3p": 18, "Zn 3d": 2, "the rest": 28}, "states_at_the_fermi_level_per_eV_per_atom_of_its_element": {"Sc 3d": 0.84, "Zn 3d": 0.013, "Al 3p": 0.29}}, "ground_state": {"method": "r²SCAN", "program": "our DFT code", "energy_above_hull_meV_per_atom": 49, "magnetic_order": "none"}, "notes_on_the_results": {"notes": ["Within 1.5 eV of the Fermi level the density of states, per eV and atom and averaged over about 0.1 eV, is highest (0.54) at −0.70 eV. Within 1.5 eV of the Fermi level it is lowest (0.33) at +0.25 eV."]}, "run_times": {"this_property": ["Our DFT code, r²SCAN single point with density of states (8 atoms, 392 k-points, 2,535-point k-mesh for the density of states): 35 s on 16 vCPUs (Intel Xeon)."]}}